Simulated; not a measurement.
{"formula": "FeNi2RhN", "space_group": "P4/mmm", "property": "magnetic ground state among collinear orders", "method": {"name": "r²SCAN", "program": "dft", "known_error": "On metals of V to Ni other than oxides and halides in our tests, it told rightly whether a magnet has a net moment or is an antiferromagnet in 82 of 96, made strong magnets' net moments 14% too large on average, and gave moments to 13 of 22 that have no magnetic order. Its competing phases and elements may have used any of our builds. Put on one zero, their energies agreed within 0.13 meV per atom in nine of ten, but about one magnetic run in fifty ended in another state."}, "notes": ["The moments are spins alone, and a site's is that within a sphere whose radius is about 0.4 of its atom's shortest bond.", "Moments that are too large can reverse the polarisation's sign, as they do in iron.", "In our tests r²SCAN made most magnetic metals' net moments too large, a few by over half. A weak moment can be several times too large, and even a large one may not be real."], "caution": "Some of these results are doubtful; see the notes after them.", "values": {"magnetic_order": "ferromagnetic", "kind_of_order_is_decided_in_this_method": true, "net_moment_μB_per_formula_unit": 5.11, "magnetisation_T": 1.1, "site_moments_μB": {"Fe": 2.86, "Ni": 0.57, "Rh": 1.0}, "spin_polarisation_at_fermi_level_percent": -59, "list_of_orders": [{"order": "parallel spins", "energy_meV_per_magnetic_atom": 0}, {"order": "spins opposed in 1/4 of the Fe–Rh pairs at 2.65 Å, half of the Fe–Fe pairs at 3.75 Å and none at 3.86 Å (0.6 μB on Rh)", "energy_meV_per_magnetic_atom": 29}, {"order": "spins opposed in half of the Fe–Fe pairs at 3.75 Å and none at 3.86 Å (no moment on Rh)", "energy_meV_per_magnetic_atom": 34}, {"order": "spins opposed in half of the Fe–Fe pairs at 3.75 Å and all at 3.86 Å (no moment on Rh)", "energy_meV_per_magnetic_atom": 43}]}, "structure": {"cell": {"a": 3.749, "c": 3.858}, "sites": [["Fe", "1a", 0, 0, 0], ["Ni", "2e", 0, 0.5, 0.5], ["Rh", "1c", 0.5, 0.5, 0], ["N", "1b", 0, 0, 0.5]], "relaxed_in": "r²SCAN", "starting_structure": "a calculated one from the Alexandria database"}, "ground_state": {"method": "r²SCAN", "program": "dft", "energy_above_hull_meV_per_atom": 59}, "notes_on_the_results": {"notes": ["By their coarse meshes of k-points, the list's energies can be several meV off.", "The polarisation is averaged over about 0.1 eV, and is negative since it favours the minority spin.", "The pairs that N bridges at over 140° are Ni–N–Ni at 3.75 Å (180°); and Fe–N–Fe at 3.86 Å (180°).", "This is the lowest state found from 12 collinear starts. The list's distances and energies, per Fe or Ni atom, are from rougher runs with fewer k-points, on the structure relaxed from parallel spins. With the two compared states relaxed and with the full k-points, the best other state of short period (spins opposed in half of the Fe–Fe pairs at 3.75 Å and none at 3.86 Å) lies 33 meV per Fe or Ni atom higher. An order that turns over less often, as with two layers up and two down, or unevenly, as with one spin in four, lies closer to parallel spins, at +23 meV per Fe or Ni atom with the full k-points, but isn't counted as the best other state. The list leaves out further states, from +49 up.", "The ground state leaves out spin–orbit coupling, which is strong on Rh, and can change or remove the moments, and with them the order and any gap."]}}